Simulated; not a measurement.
{"formula": "BAsO4", "space_group": "I-4", "property": "point defect", "of": {"defect": "interstitial H"}, "method": {"name": "DD-RSH-CAM supercell at one k-point, with the atoms held where r²SCAN left them after a search in PBEsol, and corrected for its size", "program": "VASP 6.6.1, with our DFT code for the band gap and the permittivities, and pydefect 0.10.1 for the correction"}, "notes": ["Charges from +1 to −1 were calculated, in a supercell of 78 atoms whose images lie 10.0 Å apart. There, at one mean-value k-point, away from Γ, VASP relaxed ten defect structures with PBEsol, and then, with r²SCAN, the best at each charge that the defect held. A relaxation stops, often at its first step in the second functional, once it is predicted to gain under 4 meV more in the first or 8 meV in the second, and that gain is counted. One that runs out of steps may have up to 50 meV left. The size correction (after Kumagai and Oba) uses a static permittivity of 5.1 to 6.0 by axis.", "Only its likeliest places were calculated, so a lower one may have been missed. Only the nearest neighbours are listed, so longer bonds may be left out.", "In our tests on nine oxides of Zn, Cd or main-group metals, DD-RSH-CAM's gap was always wider than the measured one, by 0.7 eV on average. So this gap may be too wide, and levels may lie nearer one edge or both than is given.", "The remaining notes are on the crystal's structure and ground state.", "The gap in r²SCAN is typically 20 to 30% too narrow, by our tests."], "caution": "Some of these results are doubtful; see the notes after them.", "structure": {"cell": {"a": 4.486, "c": 6.813}, "sites": [["B", "2a", 0, 0, 0], ["As", "2c", 0, 0.5, 0.25], ["O", "8g", 0.1579, 0.2246, 0.1175]], "relaxed_in": "r²SCAN", "starting_structure": "a measured one from the Crystallography Open Database"}, "values": {"host_band_gap_eV": 9.54, "stable_charges": [1, -1], "transition_levels": [{"charges": "+1/-1", "above_valence_band_eV": 6.26, "below_conduction_band_eV": 3.28}]}, "ground_state": {"method": "r²SCAN", "program": "our DFT code", "energy_above_hull_meV_per_atom": 0, "magnetic_order": "none"}, "notes_on_the_results": {"notes": ["VASP then ran DD-RSH-CAM on three of the defect's structures and on the perfect cell, with the atoms held. Those are the states that were stable in r²SCAN or might become so, and the hybrid hasn't tested any other charge. The valence-band top is the perfect cell's highest level, moved by r²SCAN's step from its k-point to the true top, and the gap of 9.5 eV is DD-RSH-CAM's by our DFT code. DD-RSH-CAM's share of exact exchange falls from 100% at short range to 35% at long range, which is the inverse of the crystal's electronic permittivity, and is half way between at 0.3 Å.", "As the Fermi level rises through the gap, the defect's charge goes from +1 to −1. (+1/−1) lies 6.26 eV above the valence-band top and 3.28 eV below the conduction-band bottom. It takes more than one electron at once (negative U), and there the charge 0 lies 0.14 eV higher.", "Counting from the valence-band top, the study from r²SCAN's energies, in HSE06's gap of 6.9 eV, has (+1/0) at 4.30 eV; (0/−1) at 4.35 eV. That puts (+1/0) 2.56 eV and (0/−1) 2.51 eV below HSE06's conduction-band bottom.", "At a charge of +1, it has 1 O at 0.98 Å. At a charge of −1, it has 1 O at 0.99 Å, and one O atom has moved 0.8 Å towards it.", "At a charge of −1, DD-RSH-CAM leaves a force of 1.3 eV/Å, net of any in the perfect cell, on an atom, so that state might gain up to some tenths of an eV by relaxing.", "The remaining notes are on the crystal's structure and ground state.", "An estimate puts this formula's other structure higher. It rests on a stored DFT result in our DFT code's r²SCAN+rVV10, shifted by a fit to the scale of our DFT code's r²SCAN. Only the shift depends on a structure that a learned potential relaxed."], "on_the_method": {"known_error": "This sort of defect wasn't checked systematically, but donors' levels deeper than 0.1 eV were 0.4 eV from measured ones on average, and anion vacancies' 0.2 eV."}}, "run_times": {"this_property": ["Our DFT code, r²SCAN DFPT permittivity and Born charges with their ground state (6 atoms, 5×5×5 k-mesh, further k-points of its own for the field's response): 7 s on 4 vCPUs (AMD EPYC).", "Our DFT code, RPA@r²SCAN dielectric matrix at one q-point with its ground state (6 atoms, 2×2×2 k-mesh, 615 empty bands, 150 eV screening cutoff): 6 s on 4 vCPUs (Intel Xeon).", "Our DFT code, DD-RSH-CAM single point (6 atoms, 75 k-points): 5 s on 16 vCPUs (AMD EPYC).", "Our DFT code, DD-RSH-CAM's screened stand-in single point with band energies (6 atoms, 75 k-points, bands at 2 k-points): 11 s on 16 vCPUs (Intel Xeon).", "Our DFT code, r²SCAN single point (6 atoms, 5×5×5 k-mesh): 4 s on 4 vCPUs (Intel Xeon 6975P-C).", "Our DFT code, HSE06 single point with band energies (6 atoms, 75 k-points, bands at 2 k-points): 12 s on 16 vCPUs (Intel Xeon).", "Our DFT code, r²SCAN single point with band energies (6 atoms, 7×7×7 k-mesh, bands at 4 k-points): 6 s on 4 vCPUs (Intel Xeon).", "Our DFT code, r²SCAN DFPT Γ-point phonons, permittivity and Born charges with their ground state (6 atoms, 5×5×5 k-mesh, further k-points of its own for the field's response): 17 s on 4 vCPUs (AMD EPYC).", "pydefect, finite-size charge corrections, 12 runs: 2 to 4 s each on 4 vCPUs (AMD EPYC), summing to 30 s.", "Its runs, timed or not, include those on the perfect crystal, and the semilocal search for the defect's structures."]}}